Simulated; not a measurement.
{"formula": "B4C", "space_group": "Cm", "property": "the gap and the moments in a hybrid functional", "method": {"name": "a hybrid functional, starting from the crystal as relaxed in r²SCAN", "program": "dft", "settings": {"hybrid": "B3LYP"}, "run_in": "B3LYP", "as_run": ["The DFT code calculated the crystal as relaxed in r²SCAN, with no atom moved, in B3LYP, which has 20% exact exchange at every range, with parameters fitted to molecules."], "in_general": "Bands and any moments are made self-consistent in the hybrid from the ground state's magnetic order, with atoms held and without spin–orbit coupling. The less a crystal screens, the more exact exchange it needs. In our tests against 125 nonmagnetic solids' measured gaps, HSE06 was mostly nearer where PBE0 gave under 5 eV, which averaged 0.5 too wide. PBE0 was nearer above. Beyond 6.5 eV both fell short. The DFT code gives the levels and the moments, and our own scripts find the band edges among them.", "caveats": ["Real boron carbide has mostly B₁₁C icosahedra and C–B–C chains, and is rhombohedral because the C takes different places in different icosahedra. In this ordered monoclinic model it always takes the same."]}, "notes": ["The DFT code calculated the crystal as relaxed in r²SCAN, with no atom moved, in B3LYP, which has 20% exact exchange at every range, with parameters fitted to molecules."], "structure": {"cell": {"a": 8.753, "b": 5.594, "c": 5.045, "beta": 118.8}, "sites": [["B", "2a", 0, 0, 0], ["B", "2a", 0.1852, 0, 0.6568], ["B", "2a", 0.3834, 0, 0.6312], ["B", "2a", 0.6939, 0, 0.8083], ["B", "4b", 0.0249, 0.1625, 0.324], ["B", "4b", 0.1327, 0.2568, 0.1185], ["B", "4b", 0.2509, 0.2543, 0.5141], ["B", "4b", 0.3566, 0.161, 0.304], ["C", "2a", 0.1965, 0, 0.9944], ["C", "2a", 0.5729, 0, 0.9232], ["C", "2a", 0.8177, 0, 0.701]], "relaxed_in": "r²SCAN", "starting_structure": "a calculated one from the Materials Project"}, "values": {"band_gap_by_B3LYP_in_eV": 4.32}, "notes_on_the_results": {"notes": ["Band gap (B3LYP): 4.32 eV, indirect, from the zone-boundary point k = (1, 0, 0) to the zone-boundary point k = (0, 0, 0.5). The least direct gap is 4.73 eV, at the zone-boundary point k = (0, 0, 0.5). r²SCAN's own gap is 3.22 eV, and its least direct gap is 3.48 eV. Here k is in the reciprocal axes of the conventional cell."]}, "run_times": {"this_calculation": ["B3LYP single point with band energies (15 atoms, 60 k-points, bands at 4 k-points): 56 s on 16 vCPUs (Intel Xeon)."]}}